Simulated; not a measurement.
{"film": "amorphous TeO₂", "guest": "Co", "method": "Plane-wave PAW DFT in our DFT code, at Γ, in fixed periodic cells with one added atom of the guest. Many starts were proposed by a learned potential, and r²SCAN found every structure here, with a cutoff of 330 eV, coarse grids and a held total spin. Energies are single points at those structures, with a free spin and the program's search for lower electronic states, in r²SCAN, r²SCAN+rVV10 and PBEsol at 570 eV, and in HSE06 and DD-PBE0 at 510 eV. (The cutoffs are smooth, and the program's warnings quote their upper ends, 10% higher.) Another method may prefer another site, spin or path than r²SCAN's. DD-PBE0 is PBE0 with 1/ε∞ of exact exchange, here 0.22. A full shell with a wide gap was tested for a magnetic state only in r²SCAN. There is no spin–orbit coupling, and no thermal or zero-point term. A cell's highest filled and lowest empty Kohn–Sham levels are given where they lie at the guest, shifted for its images, which can put them outside the gap.", "cells": "The film is modelled by 6 periodic cells, with no surface, which were chosen from 8 for a low energy and a wide gap. First the learned potential PET-MAD-S 1.6 quenched them from the melt at a median rate of about 50 K/ps, with springs to keep hot anions from pairing. r²SCAN, in an earlier build of our DFT code, then aged each by keeping whichever of over 100 local disturbances lowered it, and r²SCAN+rVV10 relaxed it to zero stress. This record uses 2 of them.", "check_against_measurements": "We found no measured energy of solution or charge level to check these against. Ten ions' bonds in silica, two silicate glasses and As₂Se₃ were a mean of 3.7% from those in X-ray absorption, and mostly too long, which missed our mark of 3%. The measured ions have compensating charges nearby, which these lack, and six are in a glass of another composition.", "known_errors": "Cells scatter by a median 0.14 eV, and in 10 trials another seed's first search moved the stablest energy by a mean of 0.15 eV (each about 6% of a typical one), and at worst by 0.65 eV. In cells four times as large, 9 energies at charge +1 moved by a mean of 0.02 eV (about 1%), 16 at +2 by 0.10 eV (2%), and 10 at higher charges by 0.25 eV (5%), and at worst by 0.53 eV. About a tenth of charged sites have a potential that is centred away from the guest, and can be further off. VASP's r²SCAN, at the same structures, differed from 21 energies of solution by a mean of 0.04 eV (1.5%). A search twice as hard found a site over 0.1 eV lower for 16 of 81 charges, and ended that much higher for 3. Real films have rarer and deeper sites, and other defects, than a few small cells do, and their density may differ.", "film_alone": {"atoms_in_a_cell": {"O": 68, "Te": 34}, "density_g_per_cm3": 5.61, "r²SCAN_permittivity_at_Γ_as_a_median_of_three_cells": {"static": 24.56, "optical": 4.49}, "gap_at_Γ_eV": {"r²SCAN": 3.12, "r²SCAN+rVV10": 3.09, "PBEsol": 2.74, "HSE06": 3.91, "DD-PBE0": 4.42}}, "definitions": "An energy of solution is that of moving one atom from its own crystal (ferromagnetic hcp Co, relaxed in each semilocal method on a dense mesh), or from the vacuum, to the lowest site found in a cell. Any electrons go to or from the middle of that method's gap. A real contact sets another Fermi level, and each eV higher adds the charge × 1 eV, so a negative energy needn't mean that the metal dissolves. A charge is the whole cell's, and needn't be the guest's oxidation state. Its images are corrected by Kumagai and Oba's scheme. Charges from −1 to +3 were tried. A learned potential relaxed over 100 starts in a cell, in its voids and its bonds, and at each charge r²SCAN relaxed the lowest few and some others. In cell 1 r²SCAN also started from low sites found there for Al, Mo and Ru. In cell 2 r²SCAN also started from low sites found there for Mo, W and Ni. The guest replaces no atom, so a slow reaction with the film could end lower. A charge has values only if r²SCAN leaves no loose electron, hole or spin in the film in at least half of the cells, though the film's own bonds may take up or give a pair of electrons. A level under 0 or over the gap lies in a band. Two of the film's atoms count as bonded up to 0.33 Å over their covalent radii's sum, unless both are Si, Ge, B or P and they share two or more N, O or C neighbours. A bond is listed as broken or made only if their distance also changes by over 0.5 Å, and a metal's contacts with metals, Si or Ge aren't listed.", "stablest_charge_at_mid-gap": {"r²SCAN": "+2", "r²SCAN+rVV10": "+2", "PBEsol": "+2", "HSE06": "+2", "DD-PBE0": "+2"}, "its_mean_energy_of_solution_eV": {"from_its_crystal": {"r²SCAN": -0.82, "r²SCAN+rVV10": -0.9, "PBEsol": 0.14}, "from_the_free_atom": {"r²SCAN": -5.44, "r²SCAN+rVV10": -5.8, "PBEsol": -5.69, "HSE06": -5.24, "DD-PBE0": -5.21}}, "references'_moments_μB": {"the_free_atom": 3.0, "an_atom_of_its_crystal": {"r²SCAN": 1.8, "r²SCAN+rVV10": 1.7, "PBEsol": 1.6}}, "mean_charge_levels_over_the_valence_edge_eV": {"r²SCAN": {"+3/+2": 0.82, "+2/0": 1.85}, "r²SCAN+rVV10": {"+3/+2": 0.81, "+2/0": 1.83, "0/−1": 2.57}, "PBEsol": {"+3/+2": 1.03, "+2/0": 1.59, "0/−1": 2.54}, "HSE06": {"+3/+2": 0.9, "+2/0": 2.44, "0/−1": 3.26}, "DD-PBE0": {"+3/+2": 1.21, "+2/0": 2.67, "0/−1": 3.47}}, "methods_agree_on": {"the_stablest_charge": true, "the_sign_from_its_crystal": false, "the_sign_from_the_free_atom": true}, "by_charge": {"0": {"mean_from_its_crystal_eV": {"r²SCAN": -0.25, "r²SCAN+rVV10": -0.34, "PBEsol": 0.57}, "mean_from_the_free_atom_eV": {"r²SCAN": -4.87, "r²SCAN+rVV10": -5.23, "PBEsol": -5.25, "HSE06": -4.27, "DD-PBE0": -4.29}, "r²SCAN_lowest_sites": {"cell 1": {"from_its_crystal_eV": -0.24, "film's_bonds_changed": {"broken": {"Te–O": 25}, "made": {"Te–O": 28}}, "neighbours_Å": "O 1.91, O 1.91, O 1.93, O 2.04", "guest's_Bader_charge_e": 1.31, "cell's_moment_μB": 3.0, "guest's_Hirshfeld_moment_μB": 2.57, "highest_filled_level": {"over_the_film's_valence_edge_eV": 1.23, "share_on_the_guest": 0.82}}, "cell 2": {"film's_bonds_changed": {"broken": {"Te–O": 5}, "made": {"Te–O": 5}}, "neighbours_Å": "O 1.90, O 1.93, O 1.95, O 2.31, Te 2.59", "guest's_Bader_charge_e": 1.2, "cell's_moment_μB": 3.0, "guest's_Hirshfeld_moment_μB": 2.52, "highest_filled_level": {"over_the_film's_valence_edge_eV": 1.25, "share_on_the_guest": 0.24}, "lowest_empty_level": {"over_the_film's_valence_edge_eV": 2.84, "share_on_the_guest": 0.69}}}}, "+2": {"mean_from_its_crystal_eV": {"r²SCAN": -0.82, "r²SCAN+rVV10": -0.9, "PBEsol": 0.14}, "mean_from_the_free_atom_eV": {"r²SCAN": -5.44, "r²SCAN+rVV10": -5.8, "PBEsol": -5.69, "HSE06": -5.24, "DD-PBE0": -5.21}, "r²SCAN_lowest_sites": {"cell 1": {"from_its_crystal_eV": -1.24, "charge_correction_in_that_eV": 0.24, "film's_bonds_changed": {"broken": {"Te–O": 26}, "made": {"Te–O": 26}}, "neighbours_Å": "O 1.96, O 1.97, O 1.98, O 1.99, O 2.31", "guest's_Bader_charge_e": 1.37, "cell's_moment_μB": 3.0, "guest's_Hirshfeld_moment_μB": 2.62, "highest_filled_level": {"over_the_film's_valence_edge_eV": 1.11, "share_on_the_guest": 0.82}}, "cell 2": {"charge_correction_in_that_eV": 0.14, "film's_bonds_changed": {"broken": {"Te–O": 7}, "made": {"Te–O": 4}}, "neighbours_Å": "O 1.90, O 1.93, O 1.97, O 1.97", "guest's_Bader_charge_e": 1.36, "cell's_moment_μB": 3.0, "guest's_Hirshfeld_moment_μB": 2.61, "highest_filled_level": {"over_the_film's_valence_edge_eV": 0.74, "share_on_the_guest": 0.78}}}}, "+3": {"mean_from_its_crystal_eV": {"r²SCAN": -0.08, "r²SCAN+rVV10": -0.17, "PBEsol": 0.48}, "mean_from_the_free_atom_eV": {"r²SCAN": -4.7, "r²SCAN+rVV10": -5.06, "PBEsol": -5.35, "HSE06": -4.19, "DD-PBE0": -4.21}, "r²SCAN_lowest_sites": {"cell 1": {"from_its_crystal_eV": -0.65, "charge_correction_in_that_eV": 0.47, "film's_bonds_changed": {"broken": {"Te–O": 28}, "made": {"Te–O": 27}}, "neighbours_Å": "O 1.86, O 1.88, O 1.89, O 1.95, O 2.14", "guest's_Bader_charge_e": 1.67, "cell's_moment_μB": 4.0, "guest's_Hirshfeld_moment_μB": 3.0, "highest_filled_level": {"over_the_film's_valence_edge_eV": -0.32, "share_on_the_guest": 0.19}, "lowest_empty_level": {"over_the_film's_valence_edge_eV": 0.94, "share_on_the_guest": 0.77}}, "cell 2": {"charge_correction_in_that_eV": 0.44, "film's_bonds_changed": {"broken": {"Te–O": 5}, "made": {"Te–O": 2}}, "neighbours_Å": "O 1.82, O 1.84, O 1.85, O 1.93, O 2.04", "guest's_Bader_charge_e": 1.53, "cell's_moment_μB": 2.0, "guest's_Hirshfeld_moment_μB": 1.76, "highest_filled_level": {"over_the_film's_valence_edge_eV": -0.1, "share_on_the_guest": 0.54}, "lowest_empty_level": {"over_the_film's_valence_edge_eV": 1.37, "share_on_the_guest": 0.77}}}}}, "doubts": ["Some of these results are doubtful; see the notes after them."], "notes_on_the_results": {"doubts": ["At charge −1 in cell 2, in PBEsol, a hole lies in the film, or in a new bond between its anions.", "At charge −1 in cell 2, in r²SCAN, r²SCAN+rVV10, HSE06 and DD-PBE0, much of the spin lies in the film, away from the guest.", "At charge −1 in cell 2, the state in HSE06 and DD-PBE0 has a moment of about 4 μB, but the structure was found with 2.", "At charge +1 in cell 1, in r²SCAN, r²SCAN+rVV10, PBEsol, HSE06 and DD-PBE0, an electron lies in the film, away from the guest.", "At charge +1 in cell 1, the state in PBEsol has a moment of about 2 μB, but the structure was found with 4.", "At charge +1, the cells' sites rank quite differently in PBEsol than in r²SCAN, so the mean there is probably too high, and its levels unsure.", "At charge +3, the cells' sites rank quite differently in PBEsol than in r²SCAN, so the mean there is probably too high, and its levels unsure."]}, "run_times": ["the guest's starting places, by geometry alone, 2 runs: 6 s each on 4 vCPUs (Intel Xeon).", "relaxations with a learned potential, and not DFT, 20 runs (103 atoms): 5 to 22 s each on one shared H100.", "relaxations at each charge, in r²SCAN at the searches' cutoff, in our DFT code, 2 runs (103 atoms): 326 to 446 s each on one H100.", "relaxations at each charge, in r²SCAN at the searches' cutoff, in our DFT code, 11 runs (103 atoms): 1,328 to 5,249 s each on 4 vCPUs (AMD EPYC 9755).", "relaxations of the film with the guest taken out, in r²SCAN at the searches' cutoff, in our DFT code, 6 runs (102 atoms): 307 to 1,060 s each on 4 vCPUs (AMD EPYC 9755).", "single points in r²SCAN, with the search for lower states, in our DFT code, 6 runs (102 atoms): 134 to 434 s each on 8 vCPUs (AMD EPYC 9755).", "single points in r²SCAN, then r²SCAN+rVV10, then PBEsol, with the search for lower states, in our DFT code, 12 runs (102 to 103 atoms): 82 to 879 s each on 8 vCPUs (AMD EPYC, AMD EPYC 9755).", "single points in HSE06, then DD-PBE0, with the search for lower states, in our DFT code, 2 runs (102 atoms): 13 to 18 s each on one H200.", "single points in HSE06, then DD-PBE0, with the search for lower states, in our DFT code, 10 runs (103 atoms): 36 to 76 s each on one H100.", "the free atom in r²SCAN, in our DFT code (1 atoms): 367 s on 8 vCPUs (AMD EPYC).", "the free atom in r²SCAN+rVV10, in our DFT code (1 atoms): 169 s on 8 vCPUs (AMD EPYC).", "the free atom in PBEsol, in our DFT code (1 atoms): 37 s on 8 vCPUs (AMD EPYC).", "the free atom in HSE06, in our DFT code (1 atoms): 197 s on 8 vCPUs (AMD EPYC).", "the free atom in DD-PBE0, in our DFT code (1 atoms): 172 s on 8 vCPUs (AMD EPYC).", "the guest's own crystal, relaxed in r²SCAN, in our DFT code (2 atoms): 24 s on 8 vCPUs (AMD EPYC).", "the guest's own crystal, relaxed in r²SCAN+rVV10, in our DFT code (2 atoms): 17 s on 8 vCPUs (AMD EPYC).", "the guest's own crystal, relaxed in PBEsol, in our DFT code (2 atoms): 10 s on 8 vCPUs (AMD EPYC)."]}